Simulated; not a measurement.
{"formula": "C7H6N4", "space_group": "P2_1/c", "property": "relaxed structure and formation energy", "method": {"name": "r²SCAN+rVV10", "program": "dft", "known_error": "On molecular and organic crystals with hydrogen in our tests, none with a Hubbard U, it put 14 formation energies 0.1 eV per atom below their measured enthalpies, and made volumes 5% too small, on average. Its competing phases and elements may have used any of our builds. Put on one zero, their energies agreed within 0.13 meV per atom in nine of ten, but about one magnetic run in fifty ended in another state."}, "notes": ["The hull is built from a list of measured and predicted phases of these elements, in the same method. Most of those were relaxed by a learned potential and then loosely by DFT, which in a few left the potential's cell as it was.", "The formation energy leaves out zero-point energy, which matters with so much hydrogen.", "The cohesive energy is relative to free atoms, and not to free molecules.", "An organic compound can lie far above the hull and still keep, since its bonds change only over high barriers.", "The groups are judged by their atoms' distances, and leave out bonds to metals.", "A label such as C1 counts that element's sites, in the structure's order.", "The formation energy is relative to graphite, H₂ molecules and N₂ molecules.", "Our list of phases has no other structure of this formula, so none was compared.", "In a crystal of molecules, the gap in r²SCAN+rVV10 was typically 35 to 45% narrower than by G₀W₀ in our tests."], "structure": {"cell": {"a": 4.091, "b": 10.828, "c": 14.987, "beta": 100.5}, "sites": [["C", "4e", 0.0054, 0.2035, 0.4647], ["C", "4e", 0.0397, 0.6847, 0.3704], ["C", "4e", 0.1149, 0.1241, 0.0669], ["C", "4e", 0.1501, 0.6416, 0.9735], ["C", "4e", 0.1372, 0.1792, 0.9844], ["C", "4e", 0.1712, 0.6982, 0.8916], ["C", "4e", 0.4328, 0.6768, 0.7534], ["H", "4e", 0.0263, 0.1582, 0.4014], ["H", "4e", 0.058, 0.6405, 0.3067], ["H", "4e", 0.2212, 0.0335, 0.0835], ["H", "4e", 0.2575, 0.5512, 0.9892], ["H", "4e", 0.2587, 0.1315, 0.9358], ["H", "4e", 0.401, 0.7295, 0.2287], ["N", "4e", 0.3347, 0.6356, 0.829], ["N", "4e", 0.4246, 0.5161, 0.8402], ["N", "4e", 0.419, 0.0859, 0.782], ["N", "4e", 0.4289, 0.512, 0.2263]], "relaxed_in": "r²SCAN+rVV10", "before_relaxation": {"source": "a measured one from the Crystallography Open Database", "space_group": "P2_1/c", "cell": {"a": 4.328, "b": 10.936, "c": 15.146, "beta": 97.5}, "sites": [["C", "4e", 0.0183, 0.2112, 0.4654], ["C", "4e", 0.0373, 0.6859, 0.371], ["C", "4e", 0.1243, 0.1249, 0.0687], ["C", "4e", 0.1457, 0.648, 0.9753], ["C", "4e", 0.1518, 0.1768, 0.9868], ["C", "4e", 0.1671, 0.7021, 0.8938], ["C", "4e", 0.4358, 0.6762, 0.7569], ["H", "4e", 0.0354, 0.1762, 0.4083], ["H", "4e", 0.05, 0.6476, 0.3168], ["H", "4e", 0.2162, 0.0464, 0.0833], ["H", "4e", 0.2348, 0.5689, 0.9894], ["H", "4e", 0.2626, 0.1341, 0.9453], ["H", "4e", 0.3895, 0.7492, 0.2389], ["N", "4e", 0.3325, 0.6381, 0.8322], ["N", "4e", 0.4205, 0.5205, 0.8448], ["N", "4e", 0.4208, 0.0869, 0.7775], ["N", "4e", 0.4319, 0.509, 0.2215]]}}, "values": {"formation_energy_eV_per_atom": 0.109, "energy_above_hull_meV_per_atom": 297, "cohesive_energy_eV_per_atom": 5.02, "band_gap_eV": 3.41, "gap_is_direct": true, "least_direct_gap_eV": 3.41, "density_g_per_cm3": 1.49, "volume_Å3_per_atom": 9.6, "magnetic_order": "none", "covalent_groups_of_non_metals_per_formula_unit": {"C7H6N4": 1}, "dimensions_of_bonding": 0, "is_polar": false, "nearest_neighbours_Å": {"C–H": 1.08, "N–N": 1.29, "C–N": 1.32, "C–C": 1.39}, "neighbours": {"C1, C2, C3, C4 and C5": "1 H at 1.08 Å and 2 C at 1.39 Å (C–C–C 119 to 121°)", "C6": "2 C at 1.39 Å and 1 N at 1.42 Å", "C7": "1 H at 1.08 Å and 2 N at 1.32 and 1.35 Å (N–C–N 109°)", "H1, H2, H3, H4, H5 and H6": "1 C at 1.08 Å", "N1": "2 C at 1.35 and 1.42 Å and 1 N at 1.35 Å", "N2 and N4": "2 N at 1.29 to 1.35 Å (107 to 111° apart)", "N3": "1 C at 1.32 Å and 1 N at 1.35 Å (C–N–N 106°)"}, "lowest_mixture_of_other_formulas": [{"formula": "C3H6N6", "space_group": "P2_1/c", "share_of_atoms": 0.441, "formation_energy_eV_per_atom": -0.23}, {"formula": "C", "share_of_atoms": 0.324}, {"formula": "NH3", "space_group": "P2_13", "share_of_atoms": 0.235, "formation_energy_eV_per_atom": -0.365, "structure_is_from": "the Materials Project"}], "energy_above_that_mixture_meV_per_atom": 297}, "measured": ["Measured at 296 K: a = 4.328 Å, b = 10.936 Å, c = 15.146 Å and β = 97.50° (Acta Crystallographica C, 1999; COD 2008098). The relaxed volume is 8.2% smaller. In the measured cell, the relaxed fractional coordinates put every atom but H within 0.11 Å of its measured place, and every H within 0.28 Å. A measured place of H is often rough, above all where it was found with X-rays, which hardly see H and put it too near the atom that it is bonded to."], "notes_on_the_results": {"notes": ["DFT reaches this structure both by itself and after a learned potential has taken the relaxation's first steps. No distortion of lower symmetry was looked for, except any that an order of spins or orbitals brings, so the crystal may be unstable against one.", "Its volume ends 8% smaller than in the measured structure from which it began. The calculation leaves out thermal and zero-point expansion.", "The strongest bonds, judged by their lengths, form separate C₇H₆N₄ groups, and the shortest contact between those is H–H at 2.24 Å. Between atoms other than H it is C–C at 3.15 Å.", "No moments survive from a start with parallel spins.", "The band gap is direct, at the zone-boundary point k = (0.5, 0, 0). Here k is in the reciprocal axes of the conventional cell."]}, "run_times": {"relaxation_and_ground_state": ["The learned potential PET-MAD, first guess at the structure, which DFT may not use (68 atoms): 43 s on 4 vCPUs (AMD EPYC).", "r²SCAN+rVV10 single point, 2 runs (68 atoms, spin-polarised): 10 s (20 k-points) and 13 s (16 k-points) on 16 vCPUs (AMD EPYC).", "r²SCAN+rVV10 relaxation, 5 runs (68 atoms): from 15 s (10 k-points, 11 steps) to 23 s (16 k-points, 15 steps) on 16 vCPUs, summing to 91 s.", "r²SCAN+rVV10 single point with band energies, 3 runs (68 atoms, 20 k-points): from 8 s (bands at 8 k-points) to 27 s (bands at 25 k-points) on 16 vCPUs, summing to 50 s.", "Together these used 47 vCPU-minutes."]}}